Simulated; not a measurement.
{"formula": "Cs2ZnGe3Te8", "space_group": "P2_12_12_1", "property": "relaxed structure and ground state", "method": {"name": "r²SCAN+D3", "program": "dft", "in_general": "The crystal is relaxed with density functional theory in a plane-wave PAW code, using r²SCAN+D3, with spin. That is r²SCAN, a meta-GGA functional, with the D3(BJ) correction for dispersion forces. DFT starts from a learned potential's guess (PET-MAD or PET-OMat) where that lies near the starting structure, and from the starting structure too where the guess goes far. A few collinear magnetic orders are tried wherever a moment survives, and the relaxation keeps the starting symmetry unless such an order lowers it. All this is at 0 K, for perfectly ordered crystals, without zero-point energy, spin–orbit coupling or a Hubbard U. D3 adds an attraction between pairs of atoms, whose strength goes by their elements and their numbers of neighbours. It is used with Becke–Johnson damping and without its three-body term. D4 has one, but its pair terms differ too, since they depend on charges and have other fitted numbers. In the binding between layers, chains or molecules, that difference outweighed the triples in about half of 38 crystals that we compared. For some elements the pairs' strength can change abruptly with the number of neighbours, which put steps of up to 75 meV per atom in the energies of their measured crystals as we scaled the cells. Such steps turned up with Cr, Mn, Fe, Co, Ni, Ge, Mo, Tc, Ru, Pd, In, Sn, W, Re, Tl and Pb, though seldom with some of them.", "caveats": ["Spin–orbit coupling, which is left out, may narrow this gap. In our tests on 257 tellurides, pooled over methods from PBE and r²SCAN to hybrids and G₀W₀, it took 0.2 eV off the gap in the median, and up to 0.6."]}, "notes": ["The dispersion term of r²SCAN+D3 can change abruptly with an atom's number of neighbours. As we scaled measured crystals' cells, this put steps of up to 5 meV per atom in the energies of some with Ge. We didn't check this crystal or its elements' references for such a step. One could make its cell and energy wrong."], "values": {"volume_Å3_per_atom": 36.41, "density_g_per_cm3": 5.11, "formation_energy_eV_per_atom": -0.486, "band_gap_eV": 0.76, "least_direct_gap_eV": 0.77, "magnetic_order": "none"}, "structure": {"cell": {"a": 8.18, "b": 13.208, "c": 18.873}, "sites": [["Cs", "4a", 0.2468, 0.1133, 0.4494], ["Cs", "4a", 0.2448, 0.8172, 0.3499], ["Zn", "4a", 0.0107, 0.0012, 0.1544], ["Ge", "4a", 0.0033, 0.5134, 0.8474], ["Ge", "4a", 0.2346, 0.5682, 0.5185], ["Ge", "4a", 0.2423, 0.5585, 0.1757], ["Te", "4a", 0.0074, 0.8842, 0.5461], ["Te", "4a", 0.0117, 0.8882, 0.7613], ["Te", "4a", 0.0206, 0.1209, 0.2674], ["Te", "4a", 0.0296, 0.1228, 0.0425], ["Te", "4a", 0.238, 0.3731, 0.5451], ["Te", "4a", 0.2401, 0.3749, 0.3428], ["Te", "4a", 0.2449, 0.1324, 0.6528], ["Te", "4a", 0.2479, 0.3637, 0.1491]], "relaxed_in": "r²SCAN+D3", "starting_structure": "a measured one from the Crystallography Open Database", "before_relaxation": {"space_group": "P2_12_12_1", "cell": {"a": 8.134, "b": 13.114, "c": 18.826}, "sites": [["Cs", "4a", 0.2474, 0.1158, 0.4498], ["Cs", "4a", 0.2467, 0.8198, 0.3487], ["Zn", "4a", 0.0118, 0.0002, 0.1543], ["Ge", "4a", 0.004, 0.5141, 0.847], ["Ge", "4a", 0.2366, 0.57, 0.517], ["Ge", "4a", 0.2428, 0.5558, 0.1761], ["Te", "4a", 0.0087, 0.8841, 0.5472], ["Te", "4a", 0.0134, 0.8905, 0.7621], ["Te", "4a", 0.0201, 0.1203, 0.268], ["Te", "4a", 0.0296, 0.1245, 0.0426], ["Te", "4a", 0.2394, 0.3754, 0.5457], ["Te", "4a", 0.2402, 0.3736, 0.3427], ["Te", "4a", 0.2434, 0.1342, 0.6518], ["Te", "4a", 0.2457, 0.3614, 0.1473]]}}, "measured": ["Measured at an unlisted temperature: a = 8.134 Å, b = 13.114 Å and c = 18.826 Å (Morris et al., Chemistry of Materials, 2013; COD 4001808). The relaxed volume is 1.5% larger. In the measured cell, the relaxed fractional coordinates put every atom within 0.05 Å of its measured place."], "notes_on_the_results": {"notes": ["Relaxed Cs₂ZnGe₃Te₈: space group P2_12_12_1, 56 atoms in the primitive cell, 36.41 Å³ per atom, 5.11 g/cm³", "Neighbours: Cs1 has 9 Te at 3.85 to 4.17 Å. Cs2 has 11 Te at 3.78 to 4.68 Å, 1 Cs at 4.34 Å, 1 Ge at 4.58 Å and 1 Zn at 4.67 Å [1 more Te at 5.44 Å]. Zn has 4 Te (1 at 2.64, 2 at 2.66 and 1 at 2.67 Å) [ZnTe₄ tetrahedron, angles 99 to 116°]. Ge1, Ge2 and Ge3 have 4 Te at 2.54 to 2.64 Å [GeTe₄ tetrahedron, angles 99 to 116°]. Te1 and Te5 have 2 Ge at 2.62 to 2.64 Å (81 to 100° apart) and 3 Cs at 3.88 to 4.27 Å. Te2 has 2 Ge at 2.60 and 2.64 Å (98° apart) and 3 Cs (1 at 4.06, 1 at 4.07 and 1 at 4.68 Å). Te3 has 1 Ge at 2.54 Å, 1 Zn at 2.66 Å (Ge–Te–Zn 97°) and 3 Cs (1 at 3.90, 1 at 4.04 and 1 at 4.68 Å). Te4 has 1 Ge at 2.55 Å, 1 Zn at 2.66 Å (Ge–Te–Zn 98°) and 3 Cs (1 at 3.97, 1 at 4.02 and 1 at 4.15 Å). Te6 has 1 Ge at 2.57 Å, 1 Zn at 2.64 Å (Ge–Te–Zn 106°) and 1 Cs at 4.00 Å. Te7 has 1 Ge at 2.57 Å, 1 Zn at 2.67 Å (Ge–Te–Zn 101°) and 2 Cs at 3.78 and 3.85 Å. Te8 has 2 Ge at 2.62 and 2.63 Å (81° apart) and 2 Cs at 4.08 and 4.20 Å. The shortest Ge–Ge distance is 3.41 Å and Zn–Ge 3.89 Å.", "Formation energy: −0.486 eV per atom, from bcc Cs (space group Im-3m), hcp Zn (space group P6_3/mmc), Ge (space group Fd-3m) and trigonal Te (space group P3_121).", "Magnetism: no moments survive from a start with parallel spins.", "Band gap (r²SCAN+D3): 0.76 eV, indirect, from Γ to a point near k = (0, 0.33, 0). At their nearest, the two edges' k-points lie 0.16 Å⁻¹ apart. The least direct gap is 0.77 eV, at a point near k = (0, 0.28, 0). Spin–orbit coupling, which is left out, may narrow this gap. In our tests on 257 tellurides, pooled over methods from PBE and r²SCAN to hybrids and G₀W₀, it took 0.2 eV off the gap in the median, and up to 0.6. Here k is in the reciprocal axes of the conventional cell."]}, "run_times": {"this_calculation": ["The learned potential PET-MAD, first guess at the structure, which DFT may not use (56 atoms): 23 s on 4 vCPUs (AMD EPYC).", "r²SCAN+D3 single point, 2 runs (56 atoms): 3.1 min (32 k-points) and 6.4 min (6 k-points, spin-polarised) on 16 vCPUs (Intel Xeon).", "r²SCAN+D3 relaxation, 2 runs (56 atoms): 1.9 min (24 k-points, 2 steps) and 3.2 min (12 k-points, 9 steps) on 16 vCPUs (Intel Xeon).", "r²SCAN+D3 single point with band energies, 2 runs (56 atoms, 12 k-points): 96 s (bands at 16 k-points) and 4.5 min (bands at 40 k-points) on 16 vCPUs.", "s-dftd3, D3 dispersion energies at several volumes (56 atoms): 1 s on 4 vCPUs (Intel Xeon).", "Together these used 5.6 vCPU-hours."]}}